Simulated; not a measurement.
{"formula": "Zr2ZnN", "space_group": "R-3m", "property": "optical response and colour of a metal", "method": {"name": "r²SCAN", "program": "dft", "known_error": "In our tests on 21 metals, its reflectance near 633 nm missed the measured one by 4 percentage points in the median, but by 19 to 28 in copper, TiN and AuAl₂, and in an earlier test by 38 in VN."}, "notes": ["The spectrum is that of independent particles, without local fields or spin–orbit coupling. The free electrons' damping isn't calculated, but taken as 0.1 eV. The transitions between bands are smeared by 0.1 eV, and their lifetimes, which would smooth peaks and dips, are left out.", "A reflectance is a flat surface's at normal incidence, and the colour is that of its mirror reflection in daylight. They and ε are means over polarisations. The film is free-standing and has that mean ε, and the sunlight is AM1.5G. The sphere is far smaller than the wavelength, and a value for a range is a mean over photon energy. The dip is the lowest clear local minimum from 390 to 750 nm, and its place is only rough.", "The lowest plasmon is taken as the first energy at which ε₁ rises through zero with an ε₂ under 2, or under 5 if that zero is sharp. The strongest peak of energy loss can lie far higher. Over 8 eV ε₁ often grazes zero, so the plasmon can be many eV wide, and another zero could have counted. Its energy hasn't been tested against measurement."], "caution": "The crystal's structure or ground state is in some doubt; see the notes after the results.", "structure": {"cell": {"a": 3.278, "c": 20.728}, "sites": [["Zr", "6c", 0, 0, 0.2271], ["Zn", "3a", 0, 0, 0], ["N", "3b", 0, 0, 0.5]], "relaxed_in": "r²SCAN", "starting_structure": "a calculated one from the Alexandria database"}, "values": {"unscreened_plasma_energy_of_free_electrons_eV": 3.92, "least_unscreened_plasma_energy_over_polarisations_eV": 3.4, "polarisation_of_plasmon_and_onset": "across c", "lowest_plasmon_eV": 14.11, "interband_onset_eV": null, "reflectance_percent": {"450 nm": 47, "550 nm": 58, "633 nm": 57, "650 nm": 56}, "permittivity_at_633_nm": {"ε1": 0.3, "ε2": 25}, "dip_in_reflectance": {"wavelength_nm": 700, "reflectance_percent": 55}, "interband_ε2": {"0.5 eV": 6.9, "0.75 eV": 18, "1 eV": 30, "1.25 eV": 35, "1.5 eV": 27, "2 eV": 24, "3 eV": 11, "5 eV": 6.9}, "colour_CIELAB": {"L*": 80, "a*": -4, "b*": 10, "C*": 10}, "sunlight_absorbed_by_an_opaque_piece_percent": 45, "daylight_through_a_10_nm_film_percent": 22, "width_of_hyperbolic_range_eV": 0.0, "absorption_of_a_small_sphere_in_water_um2_per_um3": {"400 to 700 nm": 18, "700 to 1350 nm": 4.5}, "mean_interband_ε2_from_800_to_2500_nm": 25}, "ground_state": {"method": "r²SCAN", "program": "dft", "energy_above_hull_meV_per_atom": 97, "magnetic_order": "none"}, "notes_on_the_results": {"notes": ["The free electrons' plasma energy is 3.92 eV (4.2 across c and 3.4 along c). The plasmon is given for light polarised across c, where the crystal conducts best. That polarisation's ε₁ first rises through zero at 0.65 eV, but with an ε₂ of 17 that is too damped to count as a plasmon. The lowest zero that is sharp, or has little loss, is the plasmon at 14.11 eV.", "Up to 8 eV, the mean ε₂ of the transitions between bands has local peaks of 35 at 1.2 eV, 8.4 at 5.8 eV and 7.7 at 7.0 eV. For light polarised across c, the ε₂ of the transitions between bands is already over 1 at 0.3 eV, the lowest energy that is looked at, so no onset is given. A clear window, in which it stays under 1 just above the plasmon, is looked for only where the plasmon lies under 5 eV.", "At 633 nm, by axis, ε is −1.6 + 24i across c and 4.0 + 25i along c. Depending on the polarisation, it reflects 58% across c and 55% along c, a contrast of 3 points.", "The absorption of a small sphere of it in water has no strong, clear peak between 0.5 and 5 eV, but rises to 52 μm² per μm³ by 5 eV. The sphere's plasmon needs ε₁ near −3.5 and a small ε₂.", "From 3.95 eV to 4.95 eV, ε₁ is negative for one polarisation and positive for another, and that is the widest of several such stretches. But to count as hyperbolic it has to be larger in size than ε₂ in both, and no such range is 0.05 eV wide. Within that stretch it comes nearest at 4.44 eV, where ε is 2.2 + 6.2i across c and −2.2 + 6.3i along c.", "The remaining notes are on the crystal's structure and ground state.", "Another structure of this formula, one built by analogy with a form of Ti₂ZnN, in space group Cmcm, lies 70 meV per atom below the crystal."]}, "run_times": {"this_property": ["r²SCAN single point with independent-particle optics (4 atoms, 1,323 k-points, 51 bands, k·p interpolation between the k-points): 40 s on 4 vCPUs (AMD EPYC)."]}}